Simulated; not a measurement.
{"formula": "Pr3Si2S8Br", "space_group": "C2/c", "property": "effective masses", "method": {"name": "r²SCAN without spin–orbit coupling or phonons, as the bare bands' conductivity masses, averaged over each edge's carriers at 300 K", "program": "Our DFT code and BoltzTraP2 26.3.1", "known_error": "We have no test with 4f electrons in the core, and in our tests against HSE06 with spin–orbit coupling, r²SCAN's mean masses were 8% off for the electrons of 12 semiconductors and 13% off for the holes of nine, which were mostly too light."}, "notes": ["A carrier's mass is the harmonic mean over directions.", "The distance to the next band is the least at one k-point, among the states within 0.1 eV of the edge.", "Real 4f levels, which are left out, can lie within the gap, and then take the place of a band edge.", "Coordinates of k are in the reciprocal axes of the conventional cell.", "The remaining notes are on the crystal's structure and ground state.", "Pr is calculated as trivalent, with its 4f electrons held in the core, so their moment and levels are left out. Its PAW file is pslibrary's, regenerated with an added f projector that was set by agreement with VASP.", "The gap in r²SCAN is usually too narrow, but the 4f levels that are left out, above all Pr's and Tb's, can really lie inside a wide gap, and make the real one narrower still."], "values": {"electron_mass_mₑ": 1.6, "electron_masses_by_direction_mₑ": {"at 3° from c": 1.4, "along b": 1.5, "at 3° from the normal to the bc plane": 1.9}, "electron_density_of_states_mass_mₑ": 2.4, "effective_density_of_conduction_states_at_300_K_per_cm3": 9.4e+19, "conduction_bottom_at": "near k = (0.17, 0, 0.44)", "distance_to_the_next_conduction_band_eV": 0.0, "hole_mass_mₑ": 2.2, "hole_masses_by_direction_mₑ": {"along a": 1.3, "along b": 3.0, "normal to the ab plane": 4.3}, "hole_density_of_states_mass_mₑ": 3.5, "effective_density_of_valence_states_at_300_K_per_cm3": 1.6e+20, "valence_top_at": "Γ", "distance_to_the_next_valence_band_eV": 0.0}, "structure": {"cell": {"a": 15.831, "b": 7.786, "c": 11.005, "beta": 97.21}, "sites": [["Pr", "4e", 0, 0.1073, 0.25], ["Pr", "8f", 0.1952, 0.379, 0.6844], ["Si", "8f", 0.1602, 0.034, 0.0305], ["S", "8f", 0.0668, 0.1546, 0.5495], ["S", "8f", 0.1459, 0.2467, 0.1448], ["S", "8f", 0.1487, 0.0946, 0.842], ["S", "8f", 0.2169, 0.4287, 0.4155], ["Br", "4e", 0, 0.5047, 0.25]], "relaxed_in": "r²SCAN", "starting_structure": "a measured one from the Crystallography Open Database"}, "ground_state": {"method": "r²SCAN", "program": "our DFT code", "energy_above_hull_meV_per_atom": 0, "magnetic_order_without_4f_moments": "none"}, "run_times": {"this_property": ["Our DFT code, r²SCAN single point with band energies, 6 runs (28 atoms, 18 k-points): from 16 s (bands at 30 k-points) to 54 s (bands at 320 k-points) on 16 vCPUs (AMD EPYC), summing to 3.7 min.", "Our DFT code, r²SCAN single point with band energies (28 atoms, 18 k-points, bands at 1 k-point): 22 s on 4 vCPUs (AMD EPYC).", "BoltzTraP2, band interpolation and Boltzmann transport (28 atoms, 11 bands, 503 irreducible k-points): 20 s on 4 vCPUs (Intel Xeon).", "Together these used 63 vCPU-minutes."]}}